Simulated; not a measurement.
{"formula": "SrLa2WO7", "space_group": "P2_1/c", "property": "vacancy", "of": {"defect": "La vacancy", "charge": 0}, "method": {"name": "r²SCAN supercell, relaxed in a fixed cell", "program": "dft", "known_error": "In 25 pure metals the vacancy's energy was 0.3 eV from the measured one on average and up to 1.1 eV off, and five vacancies other than O's in compounds with a gap were 0.2 to 1.1 eV too low; no alloy or metallic compound was checked, and of magnetic compounds only two oxides, whose O vacancies were 0.3 and 0.9 eV too high."}, "notes": ["Only the neutral defect was calculated, though in a crystal with a gap a charged one may cost less.", "An element's sites are numbered in the order in which the structure lists them.", "The values leave out spin–orbit coupling.", "The remaining notes are on the crystal's structure and ground state.", "In a wide-gap oxide of Ti, V, Nb, Ta, Mo or W, the gap in r²SCAN is typically 0 to 15% below the measured edge of absorption, by our tests."], "structure": {"cell": {"a": 8.849, "b": 5.786, "c": 12.675, "beta": 105.13}, "sites": [["Sr", "4e", 0.011, 0.0142, 0.365], ["La", "4e", 0.2991, 0.515, 0.4173], ["La", "4e", 0.4297, 0.014, 0.6306], ["W", "4e", 0.212, 0.0382, 0.1646], ["O", "4e", 0.0009, 0.5538, 0.3353], ["O", "4e", 0.1809, 0.2441, 0.0359], ["O", "4e", 0.1941, 0.7266, 0.5748], ["O", "4e", 0.2412, 0.1584, 0.7412], ["O", "4e", 0.259, 0.6139, 0.8022], ["O", "4e", 0.4359, 0.0533, 0.178], ["O", "4e", 0.4951, 0.2411, 0.4896]], "relaxed_in": "r²SCAN", "starting_structure": "a calculated one from the Materials Project"}, "values": {"formation_energy_with_its_atom_put_in_its_element_eV": null, "element_as": null, "change_of_net_moment_muB": null}, "ground_state": {"method": "r²SCAN", "program": "dft", "energy_above_hull_meV_per_atom": 0, "magnetic_order": "none"}, "notes_on_the_results": {"notes": ["Its energy isn't settled. Of the 48 atoms over 5.0 Å away, it moves 2 by more than the 0.5 Å that is allowed. The largest such move is O's 1.02 Å, so the supercell may be too small for it, or the crystal unstable. In a supercell of 88 atoms that repeats every 10.6 Å, the calculation gave 11.77 eV for the vacancy on La1, against double hcp La (space group P6_3/mmc). The cell's net moment changed by 1.00 μB. A lone vacancy's energy in this crystal may be very different, so nothing here counts as a value. A learned potential (PET-OMat) gave DFT its first guess. 16 further starting structures for DFT had a new bond between two of the vacancy's anions, or one anion moved into the empty site. One of the first kind gave the lowest form."]}, "run_times": {"this_property": ["The learned potential PET-OMat, relaxations of a supercell with a vacancy (87 atoms, 2 defect positions): 3.9 min on 16 vCPUs (AMD EPYC).", "r²SCAN relaxation in a fixed cell, 45 runs (9 k-points): from 67 s (87 atoms, 10 steps) to 9.0 min (87 atoms, spin-polarised, 27 steps) on 16 vCPUs, summing to 3.1 h.", "r²SCAN single point, 53 runs: from 13 s (44 atoms, 18 k-points) to 3.5 min (87 atoms, 9 k-points, spin-polarised) on 16 vCPUs, summing to 96 min.", "Together these used 77 vCPU-hours.", "Its runs, timed or not, include those on the perfect crystal, but not any shared ones behind its element's energy."]}}